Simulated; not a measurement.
{"formula": "HgZn2S3", "space_group": "Fdd2", "property": "point defect", "of": {"defect": "Zn vacancy", "site": ["Zn", "8a", 0, 0, 0.4993]}, "method": {"name": "r²SCAN supercell at one k-point, searched from several starting structures in PBEsol, corrected for its size, and set against HSE06's band edges", "program": "VASP 6.6.1, with our DFT code for the band edges and the permittivity, and pydefect 0.10.1 for the correction"}, "notes": ["At a charge of 0 or above, the vacancy's holes can bond the anions around it in many ways. So further starting structures brought those anions together, or moved one towards the empty site. The most promising new structures, if any, were also relaxed in r²SCAN, and count where it finds them clearly lower. A still lower one isn't ruled out.", "The remaining notes are on the crystal's structure and ground state.", "The gap in r²SCAN is typically 20 to 30% too narrow, by our tests."], "caution": "Some of these results are doubtful; see the notes after them.", "values": {"host_band_gap_eV": 2.11, "stable_charges": [4, 2, 0, -2], "further_charges_may_be_stable": true, "transition_levels": [{"charges": "+4/+2", "above_valence_band_eV": 0.02, "below_conduction_band_eV": 2.09}, {"charges": "+2/0", "above_valence_band_eV": 0.49, "below_conduction_band_eV": 1.61}, {"charges": "0/-2", "above_valence_band_eV": 0.73, "below_conduction_band_eV": 1.37}], "formation_energy_with_fermi_level_at_valence_band_top_eV": {"+4": 1.07, "+2": 1.1, "+1": 1.96, "0": 2.09, "-2": 3.56}, "formation_energy_with_fermi_level_in_mid_gap_eV": 1.45, "growth_for_these_energies": {"favours_the_defect": "most", "chemical_potentials_from_elements_at_0_K_eV": {"Zn": -1.96}, "in_equilibrium_with": ["the phases into which the crystal would decompose, in its place", "elemental S", "solid ZnS from the Materials Project"]}, "opposite_growth": {"chemical_potentials_from_elements_at_0_K_eV": {"Zn": -1.48}, "in_equilibrium_with": ["the phases into which the crystal would decompose, in its place", "elemental Hg", "solid HgS from the Materials Project", "solid ZnS from the Materials Project"], "adds_to_formation_energy_eV": 0.48}, "capture_of_a_carrier": {"charge_before": 2, "captures": "electron", "zero_phonon_line_eV": 1.25, "relaxation_energy_eV": 1.29, "mean_phonon_energy_meV": 17, "huang_rhys_factor": 78.4, "classical_barrier_to_nonradiative_capture_eV": 0.0, "emission_peak_if_radiative_eV": null, "emission_width_at_300_K_eV": null}}, "structure": {"cell": {"a": 7.88, "b": 23.652, "c": 11.056}, "sites": [["Hg", "16b", 0.0033, 0.1707, 0], ["Zn", "8a", 0, 0, 0.4993], ["Zn", "8a", 0, 0, 0.9994], ["Zn", "16b", 0.0003, 0.165, 0.4996], ["S", "16b", 0.0012, 0.2584, 0.1338], ["S", "16b", 0.0161, 0.4207, 0.6224], ["S", "16b", 0.0174, 0.0824, 0.617]], "relaxed_in": "r²SCAN", "starting_structure": "a calculated one from the Alexandria database"}, "ground_state": {"method": "r²SCAN", "program": "our DFT code", "energy_above_hull_meV_per_atom": 21, "magnetic_order": "none"}, "notes_on_the_results": {"notes": ["Charges from +4 to −2 were calculated, in a supercell of 72 atoms whose images lie 11.1 Å apart. There, at one mean-value k-point, away from Γ, VASP relaxed 36 defect structures with PBEsol, and then, with r²SCAN, the best at each charge that the defect held. A relaxation stops, often at its first step in the second functional, once it is predicted to gain under 4 meV more in the first or 8 meV in the second, and that gain is counted. One that runs out of steps may have up to 50 meV left. The size correction (after Kumagai and Oba) uses a static permittivity of 11.5 to 12.2 by axis. Of three sites it is on the one that is lowest at a charge of −2, by 0.01 and 0.04 eV in PBEsol. Its other charges were started only there, and on another site its levels may differ.", "Aligned by the mean electrostatic potential, HSE06's valence-band top lies 0.41 eV below r²SCAN's, and its conduction-band bottom 0.23 eV above r²SCAN's, whose gap is 1.46 eV with the supercell's settings. These values leave out spin–orbit coupling, which hardly changes the ground state's gap. Unless it is said below, a deep level stays put while those edges move, so its depth changes by that edge's shift.", "The level (+4/+2) is where those two charges cross, but the charge +3 may be stable between them, since no state was found that holds its electron, but with a calculated band mass of 0.17 free-electron masses that would be bound too tightly for a hydrogen-like model. The charge of +2 may not be stable at all, since the state at a charge of +3 may lie lower. The level (+2/0) takes more than one electron at once (negative U), and there the charge +1 lies 0.36 eV higher. The level (0/−2) takes more than one electron at once, but there the charge −1 lies 0.05 eV higher with its hole self-trapped (and its self-interaction taken out), so near that a negative U isn't shown.", "At a charge of −2, its 4 nearest S (at first 2.36 Å away) move about 0.05 Å inwards. At a charge of 0, one S atom nearby moves 1.1 Å, and then has 1 S at 2.11 Å and 1 Zn at 2.40 Å. At a charge of +2, one S atom nearby moves 2.2 Å, into the empty site, and then has 2 S at 2.10 Å. At a charge of +4, one S atom nearby moves 2.0 Å, into the empty site, and then has 2 S at 1.96 to 2.13 Å, while one other S atom moves 2.0 Å towards the site, and 4 atoms have between them formed 3 S–S bonds of 1.96 to 2.13 Å.", "These energies put the crystal 21 meV per atom above its competing phases of other formulas, which is within the functional's error, so it is taken as level with them, which narrows the chemical potentials' range or fixes them.", "At a charge of +2 the defect can capture an electron from the conduction-band bottom, which frees 1.25 eV. The atoms then move, by 10.8 amu^½ Å in mass-weighted distance, and give 1.29 eV to phonons, which is more than that, so it gives off no light. Of that relaxation, 0.11 eV is the correction for the cell's size, mostly for the ions' polarisation beyond it. The motion and its forces are only those within the cell. By the forces that set off that motion, the phonons' mean energy is 17 meV, and so the Huang–Rhys factor is 78. The two states' parabolas cross 0.00 eV up, which is the classical barrier to capture without light. Any error in HSE06's gap passes into these energies. This capture is at the level (+2/+1), 0.86 eV above the valence-band top and 1.25 eV below the conduction-band bottom. That isn't among the levels above, since the state at a charge of +1 misses being stable by 0.36 eV where it comes nearest. In that state, with one unpaired electron and 79% of the atoms' spin on two S, one S atom nearby moves 1.8 Å towards the site, and then has 1 S at 2.04 Å. Stiff modes rule the phonons' mean energy, so the Huang–Rhys factor is a lower bound. In our tests in GaN, this method's emission peaks were 0.15 to 0.9 eV too low.", "These further numbers aren't settled. A state at a charge of +3 isn't counted, since this method can't put a further, loosely held hole on the same footing as the trapped first one. If it is counted, then by r²SCAN's own states, at +4, +3, +2, +1, 0, −1 and −2, without the trapped one, the metastable (+4/+3) lies 0.09 eV above the valence-band top.", "With the Fermi level at the valence-band top, the formation energy is 2.88 eV at a charge of −1. By these runs that charge is never stable.", "With the Fermi level less than 0.33 eV below the conduction-band bottom its energy is below zero, so it would form until it had pushed the Fermi level back.", "The size correction reaches 1.6 eV, so the energy at a charge of +4 is less sure. The level (+4/+2) lies inside r²SCAN's own valence band, and would leave the gap if it moved with that edge to HSE06's. The level (+4/+2) lies so near the valence-band top that the charge +4 may not be stable. Only the nearest neighbours are listed, so longer bonds may be left out."], "on_the_method": {"known_error": "This sort of defect wasn't checked systematically, but donors' levels deeper than 0.1 eV were 0.4 eV from measured ones on average, and anion vacancies' 0.6 eV; formation energies were 0.5 eV off for Schottky and Frenkel pairs, nearly all in halides, and a like calculation of neutral oxygen vacancies was 0.8 eV off."}}, "run_times": {"this_property": ["Our DFT code, r²SCAN single point (24 atoms, 25 k-points): 24 s on 4 vCPUs (AMD EPYC).", "Our DFT code, HSE06 single point (24 atoms, 32 k-points): 2.3 min on 32 vCPUs (AMD EPYC).", "Our DFT code, r²SCAN single point with band energies (24 atoms, 48 k-points, bands at 4 k-points): 37 s on 4 vCPUs (AMD EPYC).", "Our DFT code, r²SCAN DFPT Γ-point phonons, permittivity and Born charges with their ground state (24 atoms, 48 k-points, further k-points of its own for the field's response): 6.1 min on 16 vCPUs (AMD EPYC).", "pydefect, finite-size charge corrections, 43 runs: 2 to 5 s each on 4 vCPUs, summing to 1.7 min.", "Its runs, timed or not, include those on the perfect crystal, and any on an element, but not those behind its hull of competing phases."]}}